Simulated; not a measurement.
{"what": "The least recoil energy that knocks Br off a surface, as in sputtering and in the ion step of plasma atomic layer etching", "surface": "bare Al(110), then modified (added Br: 8 in the cell, or 8.9 per nm²)", "kick": "It's given to the Br atom, along the outward normal.", "series": "Other records change the material, its ending, the modifier, its coverage, the kicked atoms or the angle.", "method": "Born–Oppenheimer molecular dynamics in plane-wave PAW DFT, with r²SCAN in VASP, a cutoff of 400 eV and no dipole correction. It has a shifted 2×2 mesh, Gaussian smearing of 0.2 eV, whose free energy it follows, and the PAW files Al and Br.", "search": "The kicked atoms are given one common velocity, and the rest start still, at 0 K. Velocity Verlet moves them on VASP's forces, with no thermostat and a time step that keeps each move under about 0.1 Å. As bonds stretch, the electrons are solved again from spin-polarised starts, and a lower state is taken. A trial near the threshold then goes back to about where that state became the lower. The energy that it still gains is added to the outward motion of the kicked atoms and their ligands. A trial ends once the leading atom has turned back, or has come clear, with whatever it carries, by 2.5 Å more than the covalent radii's sum and at least 4 Å, or by 0.8 Å less once it's over the whole slab and pulled by under 0.2 eV/Å. One that does neither in 1.6 ps or 700 steps, or that nears the slab's next image, counts as not leaving. One that is clear counts as leaving if it has energy to spare. That is its kinetic energy along the normal, less the binding that remains and the numerical drift of the total energy, of which a hot molecule, or one with atoms that weren't kicked, is charged only its rise's share. The binding comes from the slab and the fragment calculated apart, each neutral and as it stands. Kicks are tried until one that takes it off and one that doesn't lie within 6%. That assumes that a stronger kick never does less, which can fail where the atom runs into others or can take them with it. Where that seemed likely, a weaker kick was tried too.", "limits": "This is one site and one direction, and counts only the first flight. What leaves is taken to be neutral, and the electrons stay in their lowest state that was found. Their total spin is free to change, which a real flight may be too quick for, and would then cost more. There are no vibrations, which would spread the threshold, and no spin–orbit coupling, which would lower it for a heavy open-shell atom. It isn't the ion energy at which sputtering begins, since an ion passes on only part of its energy, and that has to be turned outwards.", "check_against_measurements": "Three thresholds in r²SCAN were checked against electron-beam damage. A threshold's largest part is the energy to free an atom, which was checked by 24 elements' cohesive energies, without zero-point or spin–orbit terms. In r²SCAN those are a mean of 0.36 eV (6%) off, and the differences between elements 0.51 eV (25%), of which 94% have the right sign. The three thresholds meet the marks that were set beforehand, but those differences miss theirs, of 20%, so a comparison between elemental solids is rough. Its bonds to other elements weren't checked.", "slab": "Al₆₄Br₈, over 90 Å². The slab was cut from the bulk crystal, with 8 atomic layers. The lowest 3 are held at the bulk's places. The modified layer is the lowest, in r²SCAN+rVV10 in our DFT code, of those that learned potentials proposed after 11,714 trial structures. A plasma leaves a layer that is less ordered, and often thicker. Its lattice is r²SCAN+rVV10's, from our DFT code. Its free atoms were relaxed in r²SCAN in VASP, to a largest force of 0.04 eV/Å.", "threshold_in_r²SCAN": {"eV": 2.64, "between_eV": [2.566, 2.707], "found": "as the middle of those two kicks, to within 2.7%", "the_Br_leaves_just_above_it_as": "Br₃Al"}, "the_kicked_atoms": {"about": "In r²SCAN, before the kick. Bonds are judged by distance, up to 1.25 times the covalent radii's sum, but none is counted between a compound's cations, and only one for an H on a non-metal. Bader's charges scatter by about 0.1 e between like atoms.", "kicked_mass_Da": 79.9, "depth_of_the_Br_under_the_highest_atom_Å": 0.0, "bonds_to_the_rest_Å": {"Br–Al": [2.25]}, "Bader_charges_e": {"the_kicked_Br": -0.75, "mean_of_the_atoms_that_hold_it": {"Al": 2.27}}}, "frozen_removal_energy": {"about": "The energy to take the kicked atoms far away with every atom frozen, theirs and the slab's, as single points on the r²SCAN structure. The slab and the free atoms are each neutral, and each the lowest that a few starting spins led to. The other methods start from r²SCAN's electronic states, and only rVV10 has long-range dispersion. Nothing relaxes, so it's more than a desorption energy.", "eV": {"r²SCAN": 4.35, "r²SCAN+rVV10": 4.46, "PBEsol": 4.41, "RPBE": 3.91}, "the_methods": "agree that it costs energy", "spread_eV": 0.55, "spread_%_of_r²SCAN's": 12.6, "moments_in_r²SCAN_μB": {"free Br": 1, "the slab that is left": 0.87}, "note": "The slab that is left has 0.8 μB in PBEsol and 0.8 μB in RPBE."}, "trials_in_r²SCAN": [{"kick_eV": 2.181, "after_fs": 246, "steps_calculated": 65, "highest_rise_Å": 1.73, "drift_of_the_total_energy_%_of_the_kick": -0.1}, {"kick_eV": 2.432, "after_fs": 257, "steps_calculated": 68, "highest_rise_Å": 1.84, "drift_of_the_total_energy_%_of_the_kick": 0.1}, {"kick_eV": 2.566, "after_fs": 261, "steps_calculated": 69, "highest_rise_Å": 1.9, "drift_of_the_total_energy_%_of_the_kick": 0.5}, {"kick_eV": 2.707, "after_fs": 1238, "steps_calculated": 320, "highest_rise_Å": 2.21, "kinetic_energy_along_the_normal_eV": 0.1, "binding_that_remains_eV": 0.05, "spare_eV": 0.05, "drift_of_the_total_energy_%_of_the_kick": -0.6}, {"kick_eV": 2.856, "after_fs": 949, "steps_calculated": 246, "highest_rise_Å": 2.35, "kinetic_energy_along_the_normal_eV": 0.13, "binding_that_remains_eV": 0.06, "spare_eV": 0.07, "drift_of_the_total_energy_%_of_the_kick": 0.1}, {"kick_eV": 3.013, "after_fs": 824, "steps_calculated": 214, "highest_rise_Å": 3.8, "kinetic_energy_along_the_normal_eV": 0.22, "binding_that_remains_eV": 0.02, "spare_eV": 0.2, "drift_of_the_total_energy_%_of_the_kick": -0.7}, {"kick_eV": 5.022, "after_fs": 220, "steps_calculated": 68, "highest_rise_Å": 4.25, "kinetic_energy_along_the_normal_eV": 1.13, "binding_that_remains_eV": 0.05, "spare_eV": 1.08, "gained_by_changes_of_spin_state_eV": 0.02, "drift_of_the_total_energy_%_of_the_kick": -0.2}, {"kick_eV": 6.46, "after_fs": 217, "steps_calculated": 75, "highest_rise_Å": 4.99, "kinetic_energy_along_the_normal_eV": 1.77, "binding_that_remains_eV": 0.03, "spare_eV": 1.75, "gained_by_changes_of_spin_state_eV": 0.03, "drift_of_the_total_energy_%_of_the_kick": -0.2}], "the_slowest_flight_that_left": {"about": "In r²SCAN, after the kick of 2.707 eV. The rise, the kinetic energy and the pull are along the normal, for the centre of mass of the kicked atoms with any ligands that hung on them, less any that have broken away. Their moment is that within the PAW spheres, which hold only part of it.", "columns": ["fs", "rise_Å", "kinetic_energy_eV", "the_cell's_potential_energy_eV", "pull_back_eV_per_Å", "moment_μB"], "rows": [[22.74, 0.56, 2.18, 0.39, 1.6, 0.0], [46.12, 1.04, 1.31, 0.81, 1.92, 0.0], [81.18, 1.54, 0.58, 1.42, 0.94, 0.0], [357.78, 2.01, 0.22, 1.31, 0.61, 0.0]], "hardest_pull_eV_per_Å": 1.94, "at_a_rise_of_Å": 1.93, "as_Br₃Al_comes_clear": {"angle_from_the_normal_deg": 29, "kinetic_energy_of_its_sideways_motion_eV": 0.03, "kinetic_energy_of_its_rotation_and_vibration_eV": 0.71, "kinetic_energy_of_the_slab_eV": 0.47, "largest_move_of_an_atom_of_the_slab_Å": 1.06}}, "least_energy_of_a_particle_that_could_give_the_kick": {"about": "By the kinematics of one elastic head-on collision, from the r²SCAN threshold. They hold only for one direct hit from behind the atom, as by an electron that has crossed a thin foil, and aren't thresholds for a plasma's ions.", "an_ion_eV": {"He": 14.5, "Ne": 4.09, "Ar": 2.97, "Kr": 2.64, "Xe": 2.8}, "an_electron_keV": 88.4}, "tests_of_the_method": {"The frozen removal energy in r²SCAN on a shifted 3×4 mesh": {"eV": 4.35, "difference_eV": 0.0, "difference_%": -0.1}, "The whole search in PBEsol, on the slab relaxed in it at the same lattice": {"eV": 3.11, "difference_eV": 0.47, "difference_%": 18.0, "between_eV": [3.021, 3.201]}, "The whole search in RPBE, on the slab relaxed in it at the same lattice": {"eV": 1.41, "difference_eV": -1.22, "difference_%": -46.4, "between_eV": [1.375, 1.451]}}, "structure": {"about": "In Å, with atoms counted from 0.", "cell": [[11.281, 0.0, 0.0], [0.0, 7.977, 0.0], [0.0, 0.0, 28.9]], "symbols": ["Al", "Al", "Al", "Al", "Al", "Al", "Al", "Al", "Al", "Al", "Al", "Al", "Al", "Al", "Al", "Al", "Al", "Al", "Al", "Al", "Al", "Al", "Al", "Al", "Al", "Al", "Al", "Al", "Al", "Al", "Al", "Al", "Al", "Al", "Al", "Al", "Al", "Al", "Al", "Al", "Al", "Al", "Al", "Al", "Al", "Al", "Al", "Al", "Al", "Al", "Al", "Al", "Al", "Al", "Al", "Al", "Al", "Al", "Al", "Al", "Al", "Al", "Al", "Al", "Br", "Br", "Br", "Br", "Br", "Br", "Br", "Br"], "positions": [[1.41, 1.994, 2.0], [1.41, 5.983, 2.0], [4.23, 1.994, 2.0], [4.23, 5.983, 2.0], [7.051, 1.994, 2.0], [7.051, 5.983, 2.0], [9.871, 1.994, 2.0], [9.871, 5.983, 2.0], [2.82, 3.988, 3.41], [2.82, 0.0, 3.41], [5.64, 3.988, 3.41], [5.64, 0.0, 3.41], [8.461, 3.988, 3.41], [8.461, 0.0, 3.41], [0.0, 3.988, 3.41], [0.0, 0.0, 3.41], [4.23, 5.983, 4.82], [4.23, 1.994, 4.82], [7.051, 5.983, 4.82], [7.051, 1.994, 4.82], [9.871, 5.983, 4.82], [9.871, 1.994, 4.82], [1.41, 5.983, 4.82], [1.41, 1.994, 4.82], [5.628, 0.001, 6.275], [5.642, 3.99, 6.232], [8.477, 0.001, 6.224], [8.459, 3.99, 6.215], [0.01, 0.001, 6.265], [0.0, 3.99, 6.234], [2.807, 0.001, 6.226], [2.824, 3.989, 6.291], [7.062, 2.015, 7.699], [7.062, 5.966, 7.698], [9.88, 2.008, 7.717], [9.88, 5.973, 7.717], [1.407, 2.011, 7.725], [1.407, 5.97, 7.725], [4.219, 2.014, 7.718], [4.22, 5.966, 7.718], [8.464, 3.99, 9.125], [8.453, 0.003, 9.07], [0.022, 3.992, 9.153], [-0.004, 0.003, 9.151], [2.816, 3.992, 9.243], [2.822, 0.003, 9.063], [5.646, 3.991, 9.097], [5.623, 0.004, 9.118], [9.858, 5.982, 10.658], [9.858, 1.999, 10.657], [1.408, 6.019, 10.597], [1.408, 1.965, 10.596], [4.243, 6.004, 10.593], [4.242, 1.98, 10.592], [7.033, 5.997, 10.601], [7.03, 1.982, 10.605], [-0.006, 0.004, 12.02], [-0.053, 3.991, 11.923], [2.779, 0.003, 11.879], [5.646, 3.993, 11.859], [5.624, 0.003, 12.052], [6.563, 3.977, 15.839], [8.485, 0.002, 11.845], [8.407, 3.988, 11.942], [1.023, 3.997, 13.941], [3.808, 0.022, 14.039], [4.785, 4.013, 14.203], [-4.842, -2.076, 16.999], [6.362, 2.043, 16.97], [7.385, -0.015, 13.983], [8.575, 3.956, 14.557], [-0.087, 0.011, 14.325]], "held_atoms": [0, 1, 2, 3, 4, 5, 6, 7, 8, 9, 10, 11, 12, 13, 14, 15, 16, 17, 18, 19, 20, 21, 22, 23], "kicked_atoms": [67], "direction_of_the_kick": [0, 0, 1], "moves_of_over_0.2_Å_by_the_end_of_the_trial_at_2.707_eV": {"Al 56": [-0.18, 0.0, -0.29], "Al 58": [-0.13, -0.08, 0.23], "Al 59": [-0.15, -0.11, 0.15], "Al 61": [0.66, -1.89, 2.85], "Al 63": [-0.13, -0.08, -0.16], "Br 64": [-1.02, 0.01, 0.28], "Br 65": [0.42, -0.67, -0.04], "Br 66": [-0.26, -0.57, -0.14], "Br 67": [-0.24, -2.18, 0.8], "Br 68": [-0.26, -0.93, 3.43], "Br 69": [0.78, 0.32, 0.18], "Br 70": [0.78, -2.34, 3.65], "Br 71": [0.86, 0.04, -0.42]}}, "run_times": ["r²SCAN relaxation in VASP (72 atoms): 1,662 s on 32 vCPUs (AMD EPYC).", "single point in VASP (r²SCAN), 9 runs (68 to 72 atoms): 308 to 1,971 s each on 32 vCPUs (AMD EPYC, Intel Xeon).", "single points of a free atom or molecule in VASP, in several spin states (r²SCAN), 6 runs (1 to 4 atoms): 54 to 83 s each on 16 vCPUs (AMD EPYC).", "a leg of a r²SCAN trajectory in VASP, 15 runs (72 atoms): 667 to 9,151 s each on 32 vCPUs (AMD EPYC, Intel Xeon).", "PBEsol relaxation in VASP (72 atoms): 552 s on 32 vCPUs (AMD EPYC).", "a leg of a PBEsol trajectory in VASP, 5 runs (72 atoms): 2,281 to 8,444 s each on 32 vCPUs (AMD EPYC, Intel Xeon).", "single point in VASP (PBEsol), 2 runs (68 atoms): 224 to 339 s each on 32 vCPUs (AMD EPYC, Intel Xeon).", "single points of a free atom or molecule in VASP, in several spin states (PBEsol), 2 runs (4 atoms): 33 to 35 s each on 16 vCPUs (AMD EPYC).", "RPBE relaxation in VASP (72 atoms): 441 s on 32 vCPUs (Intel Xeon).", "a leg of a RPBE trajectory in VASP, 5 runs (72 atoms): 1,870 to 5,568 s each on 32 vCPUs (AMD EPYC, Intel Xeon).", "single point in VASP (RPBE), 4 runs (68 atoms): 257 to 354 s each on 32 vCPUs (AMD EPYC).", "single points of a free atom or molecule in VASP, in several spin states (RPBE), 4 runs (4 atoms): 33 to 49 s each on 16 vCPUs (AMD EPYC, Intel Xeon).", "single points in VASP (r²SCAN, r²SCAN+rVV10, PBEsol, RPBE), 2 runs (71 to 72 atoms): 364 to 905 s each on 32 vCPUs (AMD EPYC, Intel Xeon).", "single points of a free atom or molecule in VASP, in several spin states (r²SCAN, r²SCAN+rVV10, PBEsol, RPBE) (1 atoms): 83 s on 16 vCPUs (AMD EPYC).", "r²SCAN single point in VASP, with Bader's charges by critic2 (72 atoms): 204 s on 32 vCPUs (Intel Xeon)."]}